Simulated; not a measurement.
{"fragment": "CO2", "formula": "CO2", "face": "tetragonal WSi₂(112)", "about": "Part of a network of reactions for the thermal atomic layer deposition of WSi2 on itself. The slab was cut from the crystal at rev-vdW-DF2's lattice (a = 3.226, c = 7.858 Å), and is 8.4 Å thick, with its lowest 57% of atoms held and Si outermost. In rev-vdW-DF2 it had the lowest surface energy of 19 endings of 9 low-index faces that aren't polar, each in its smallest cell, at chemical potentials midway between those of the film's equilibria with its two neighbouring solids. In rev-vdW-DF2's tests of this slab with Cl, CO and an adatom, a finer k-mesh than the energies' moved an energy of adsorption by up to 0.005 eV (0.3%), a wider cell (where the site was the same) by 0.04 eV (2.4%), and more held layers by 0.09 eV (5.5%), where the percentages are of those energies' mean size. Its outer atoms shift off their symmetric places, in patterns that lie within 0.02 eV a cell of one another. The film is taken to be this form of the crystal, though it may grow in another, or be amorphous.", "method": "Plane-wave PAW DFT. rev-vdW-DF2 made the structures and vibrations, from starts that learned potentials proposed, and r²SCAN+rVV10, optB88-vdW and RPBE are single points on those structures. optB88-vdW is close kin to rev-vdW-DF2, so their agreement shows little, and RPBE has no dispersion, so it binds large fragments too weakly. A star marks what is adsorbed. Each fragment is alone in its cell on a clean face, where a film that grows is crowded and rough. Energies are electronic, with no zero-point energy unless they say so. The slab is W24Si60, with its lowest 48 atoms held, in a cell of 1.24 nm² by 25 Å, with a dipole correction. Its k-mesh is 2×2 shifted for structures and 3×3 for energies, which are extrapolated from a Gaussian smearing of 0.2 eV. Each energy had a search for lower electronic states. rev-vdW-DF2's also tested for a magnet, and the other methods have spin only where it found one. Free molecules and solids were relaxed in rev-vdW-DF2 too, in cells and meshes of their own, and each method has one cutoff for them and the slab. Atoms count as bonded within 1.22 times the sum of their covalent radii plus 0.1 Å, and hollows of different stacking aren't told apart. Wavenumbers are with the slab held still, so by the reduced mass the stretch of a bond to one of its atoms is too low, by up to about half where that atom is much the lighter.", "search": "The learned potential PET-MAD relaxed 112 starts, which were made by docking it at random sites. It then tried 64 changes to the lowest. Another learned potential relaxed 144 more starts. DFT relaxed 5 of the proposed structures.", "known_errors": ["Against 9 binding energies of H, O and small molecules on Ru, Rh and Ir, derived from measurements, the mean absolute error was 0.33 eV (29% of the mean size) in rev-vdW-DF2, 0.49 (43%) in r²SCAN+rVV10, 0.33 (29%) in optB88-vdW and 0.29 (25%) in RPBE. In rev-vdW-DF2, all of them were too strong. RPBE's error is mostly that of NH₃ and two alkanes, which it binds too weakly or not at all. In rev-vdW-DF2, 7 differences between them of over 0.2 eV (0.61 on average) were 25% off, and 100% had the right sign. So rev-vdW-DF2 missed our pass mark (0.2 eV and 25%, with differences under 50% off and 85% right in sign). Trends between faces are barely tested. No measured case had a halogen, a precursor or a large ligand, or was on Mo or a compound.", "A random 75 early fragments were searched again, about three times as hard and from another seed. In rev-vdW-DF2 that found a state over 0.1 eV lower (3% of a mean formation energy) in 6 of them, by at most 0.8 eV. The larger ones among them had had about 50 to 65 starts on PET-MAD, where later ones have 112."], "first_starts_that_became_something_else_on_PET-MAD": {"CO* + O*": 10}, "adsorption_energy_eV": {"reaction": "CO2(g) → CO2*", "rev-vdW-DF2": -0.99, "r²SCAN+rVV10": -1.12, "optB88-vdW": -0.96, "RPBE": -0.25, "range": "0.87 eV, 105% of their mean size (0.16 eV without RPBE)", "signs": "agree"}, "formation_energy_eV": {"reaction": "2 H2O(g) + CH4(g) → CO2* + 4 H2(g)", "rev-vdW-DF2": 0.99, "r²SCAN+rVV10": 1.21, "optB88-vdW": 0.91, "RPBE": 1.77, "range": "0.86 eV, 70% of their mean size (0.30 eV without RPBE)", "signs": "agree"}, "desorption": {"about": "Whole, by detailed balance with an ideal gas, assuming that every collision sticks with no barrier, on 15 sites a nm². It may react sooner. The adsorbate's atoms vibrate harmonically on a rigid slab, with imaginary modes and those under 50 cm⁻¹ raised to that, which understates the entropy of what is loosely bound.", "°C": [200, 300, 400], "rev-vdW-DF2_zero_point_change_on_adsorbing_eV": 0.01, "free_energy_of_adsorption_at_10_Pa_eV": {"rev-vdW-DF2": [0.22, 0.47, 0.72], "r²SCAN+rVV10": [0.09, 0.35, 0.6], "optB88-vdW": [0.25, 0.5, 0.75]}, "log10_rate_constant_per_s": {"rev-vdW-DF2": [6.4, 8.2, 9.4], "r²SCAN+rVV10": [5.1, 7.1, 8.5], "optB88-vdW": [6.7, 8.4, 9.6], "range": [1.6, 1.3, 1.1]}, "unbound_at_this_structure_or_too_weakly_bound_for_a_rate_in": ["RPBE"]}, "in_rev-vdW-DF2": {"bonded": "O to 1 Si (×2); C to 1 Si and 1 W", "bonds_to_the_slab_Å": {"O1–Si(s)": [1.97], "C2–W(s)": [2.14], "C2–Si(s)": [2.33], "O3–Si(s)": [1.8]}, "own_bonds_Å": {"O1–C2": 1.3, "C2–O3": 1.34}, "bader_charge_e": -1.48, "bader_charges_e": {"O1": -1.24, "C2": 1.02, "O3": -1.27}, "work_function_eV": {"clean": 4.63, "with_it": 4.86}, "d_band_centre_of_the_bonded_atoms_when_clean_eV": -0.31, "largest_move_of_a_slab_atom_Å": 0.21, "wavenumbers_cm-1": "141 203 237 375 452 531 714 1115 1289", "poses_and_their_eV_above_it_on_the_structures_mesh": [["O to 1 Si (×2); C to 1 Si and 1 W", 0.0], ["O to 1 Si (×2); C to 2 Si and 1 W", 0.19], ["O to 1 Si (×2); C to 1 Si", 0.27], ["O to 1 Si; C to 1 Si", 0.52]], "structure_Å": "O1 0.00 0.00 1.65; C2 -0.78 -0.75 0.94; O3 -1.55 -1.67 1.54; Si(s) 1.00 0.78 0.14; W(s) -0.83 -0.59 -1.19; Si(s) -2.15 -2.39 0.00"}, "run_times": ["a search for a fragment's poses with the learned potential PET-MAD (87 atoms): 728 s on 16 vCPUs (AMD EPYC).", "relaxations with a learned potential, and not DFT (87 atoms): 21 s on one shared H100.", "rev-vdW-DF2 relaxation of a slab, 6 runs (84 to 87 atoms): 26 to 156 s each on 16 vCPUs (AMD EPYC).", "rev-vdW-DF2 single point on a slab, with a search for lower electronic states, 3 runs (84 to 87 atoms): 16 to 328 s each on 16 vCPUs (AMD EPYC).", "r²SCAN+rVV10 single point on a slab, with a search for lower electronic states, 2 runs (84 to 87 atoms): 82 to 159 s each on 16 vCPUs (AMD EPYC).", "optB88-vdW single point on a slab, with a search for lower electronic states, 2 runs (84 to 87 atoms): 29 to 50 s each on 16 vCPUs (AMD EPYC).", "RPBE single point on a slab, with a search for lower electronic states, 2 runs (84 to 87 atoms): 19 to 34 s each on 16 vCPUs (AMD EPYC).", "rev-vdW-DF2 force constants of an adsorbate by finite differences in the DFT code (87 atoms): 334 s on 16 vCPUs (AMD EPYC)."]}